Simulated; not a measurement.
{"formula": "BiScO3", "space_group": "C2/c", "property": "point defect", "of": {"defect": "interstitial H"}, "method": {"name": "DD-RSH-CAM supercell at one k-point, with the atoms held where r²SCAN left them after a search in PBEsol, and corrected for its size", "program": "VASP 6.6.1, with our DFT code for the band gap and the permittivities, and pydefect 0.10.1 for the correction", "known_error": "Hydrogen's levels were 0.13 eV from measured ones on average in eight semiconductors, though in wide gaps it came out deep where a shallow state is also seen."}, "notes": ["Charges from +1 to −1 were calculated, in a supercell of 60 atoms whose images lie 9.9 Å apart. There, at one mean-value k-point, away from Γ, VASP relaxed eleven defect structures with PBEsol, and then, with r²SCAN, the best at each charge that the defect held. A relaxation stops, often at its first step in the second functional, once it is predicted to gain under 4 meV more in the first or 8 meV in the second, and that gain is counted. One that runs out of steps may have up to 50 meV left. The size correction (after Kumagai and Oba) uses a static permittivity of 22 to 55 by axis.", "VASP then ran DD-RSH-CAM on four of the defect's structures and on the perfect cell, with the atoms held. Those are the states that were stable in r²SCAN or might become so, and the hybrid hasn't tested any other charge. The valence-band top is the perfect cell's highest level, moved by r²SCAN's step from its k-point to the true top, and the gap of 4.5 eV is DD-RSH-CAM's by our DFT code. These values leave out spin–orbit coupling, which narrows the ground state's gap by 0.28 eV. DD-RSH-CAM's share of exact exchange falls from 100% at short range to 19% at long range, which is the inverse of the crystal's electronic permittivity, and is half way between at 0.3 Å.", "Only its likeliest places were calculated, so a lower one may have been missed. Only the nearest neighbours are listed, so longer bonds may be left out.", "In our tests on nine oxides of Zn, Cd or main-group metals, DD-RSH-CAM's gap was always wider than the measured one, by 0.7 eV on average. So this gap may be too wide, and levels may lie nearer one edge or both than is given.", "The remaining notes are on the crystal's structure and ground state.", "With spin–orbit coupling a gap in r²SCAN is usually too narrow, so it needn't be nearer the real one than the gap without."], "caution": "Some of these results are doubtful; see the notes after them.", "values": {"host_band_gap_eV": 4.49, "stable_charges": [1, -1], "transition_levels": [{"charges": "+1/-1", "above_valence_band_eV": 3.94, "below_conduction_band_eV": 0.55}]}, "structure": {"cell": {"a": 9.889, "b": 5.834, "c": 10.063, "beta": 108.47}, "sites": [["Bi", "8f", 0.1354, 0.1826, 0.6337], ["Sc", "4c", 0.25, 0.25, 0], ["Sc", "4e", 0, 0.2479, 0.25], ["O", "8f", 0.0809, 0.182, 0.082], ["O", "8f", 0.1474, 0.0317, 0.8344], ["O", "8f", 0.1602, 0.4642, 0.3673]], "relaxed_in": "r²SCAN", "starting_structure": "a calculated one from the Materials Project"}, "ground_state": {"method": "r²SCAN", "program": "our DFT code", "energy_above_hull_meV_per_atom": 25, "magnetic_order": "none"}, "notes_on_the_results": {"notes": ["As the Fermi level rises through the gap, the defect's charge goes from +1 to −1. (+1/−1) lies 3.94 eV above the valence-band top and 0.55 eV below the conduction-band bottom. It takes more than one electron at once (negative U), and there the charge 0 lies 0.23 eV higher.", "Counting from the valence-band top, the study from r²SCAN's energies, in HSE06's gap of 3.9 eV, has (+1/−1) at 3.13 eV. That puts (+1/−1) 0.76 eV below HSE06's conduction-band bottom.", "At a charge of +1, it has 1 O at 0.97 Å. At a charge of −1, it has 1 Bi at 1.85 Å, 1 Sc at 2.05 Å and 1 O at 2.12 Å.", "At a charge of −1, DD-RSH-CAM leaves a force of 1.0 eV/Å, net of any in the perfect cell, on an atom, so that state might gain up to some tenths of an eV by relaxing.", "The remaining notes are on the crystal's structure and ground state.", "The crystal's relaxation began in space group Cc with 20 atoms in the primitive cell, and ended within 0.03 Å of the higher symmetry of space group C2/c.", "Without spin–orbit coupling, a wide gap in r²SCAN of an oxide of Bi is typically within about 10% of the measured edge of absorption."]}, "run_times": {"this_property": ["Our DFT code, r²SCAN DFPT permittivity and Born charges with their ground state (20 atoms, 32 k-points, further k-points of its own for the field's response): 78 s on 16 vCPUs (Intel Xeon).", "Our DFT code, RPA@r²SCAN dielectric matrix at one q-point with its ground state (20 atoms, 3 k-points, 1,148 empty bands, 150 eV screening cutoff): 38 s on 16 vCPUs (AMD EPYC).", "Our DFT code, DD-RSH-CAM single point (20 atoms, 24 k-points): 78 s on 16 vCPUs (AMD EPYC).", "Our DFT code, DD-RSH-CAM's screened stand-in single point with band energies (20 atoms, 24 k-points, bands at 1 k-point): 1.8 min on 16 vCPUs (AMD EPYC).", "Our DFT code, r²SCAN single point (20 atoms, 32 k-points): 11 s on 4 vCPUs (AMD EPYC).", "Our DFT code, r²SCAN single point (20 atoms, 192 k-points): 18 s on 16 vCPUs (AMD EPYC).", "Our DFT code, HSE06 single point with band energies (20 atoms, 24 k-points, bands at 1 k-point): 76 s on 16 vCPUs (AMD EPYC).", "Our DFT code, r²SCAN single point with band energies (20 atoms, 64 k-points, bands at 4 k-points): 17 s on 4 vCPUs (AMD EPYC).", "Our DFT code, r²SCAN DFPT Γ-point phonons, permittivity and Born charges with their ground state (20 atoms, 32 k-points, further k-points of its own for the field's response): 2.5 min on 4 vCPUs (AMD EPYC 9R45).", "Our DFT code, r²SCAN DFPT Γ-point phonons with their ground state (20 atoms, 147 k-points): 7 s on one H100 GPU.", "pydefect, finite-size charge corrections, 21 runs: 2 to 3 s each on 4 vCPUs, summing to 56 s.", "Its runs, timed or not, include those on the perfect crystal, and the semilocal search for the defect's structures."]}}